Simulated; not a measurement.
{"formula": "Rb2Ca2BiP", "space_group": "P4mm", "property": "spin–orbit splittings at the band edges", "method": {"name": "r²SCAN with spin–orbit coupling", "program": "dft", "known_error": "In our tests on 11 semiconductors with no atom heavier than tellurium, r²SCAN's split-off energies were typically 5% under the measured ones (in Carrier and Wei, arXiv:cond-mat/0403409), while its gaps are usually too narrow, and its spin splittings have had only one test against measurement (Sakano et al., arXiv:1205.3005)."}, "notes": ["The bands, and so the gap, were made self-consistent with spin–orbit coupling, with no atom moved.", "The remaining notes are on the crystal's structure and ground state.", "Without spin–orbit coupling, the gap in r²SCAN+rVV10 of a compound of Pb, Bi or Po can be far wider than the real one, as it is in PbTe and Bi₂Te₃.", "With spin–orbit coupling a gap in r²SCAN+rVV10 is usually too narrow, so it needn't be nearer the real one than the gap without."], "values": {"r²SCAN_gap_without_the_coupling_eV": 1.6, "r²SCAN_gap_with_the_coupling_eV": 1.18, "valence_top_at": "Z", "conduction_bottom_at": "Γ", "valence_spin_splitting_meV": 0, "valence_spin_splitting_coefficient_α_eV_Å": "under 0.05", "conduction_spin_splitting_meV": 0, "conduction_spin_splitting_coefficient_α_eV_Å": 0.16}, "structure": {"cell": {"a": 5.204, "c": 8.209}, "sites": [["Rb", "1a", 0, 0, 0], ["Rb", "1b", 0.5, 0.5, 0.2599], ["Ca", "2c", 0.5, 0, 0.6556], ["Bi", "1a", 0, 0, 0.4344], ["P", "1b", 0.5, 0.5, 0.8164]], "relaxed_in": "r²SCAN+rVV10", "starting_structure": "a calculated one from the Open Quantum Materials Database"}, "ground_state": {"method": "r²SCAN+rVV10", "program": "dft", "energy_above_hull_meV_per_atom": 32, "magnetic_order": "none"}, "notes_on_the_results": {"notes": ["Without the coupling, neither edge is a threefold level that lies clear of the other bands, so no split-off energy is given.", "Spins at the valence edge: the band's two branches lie within 1 meV of each other. Near Z they have no splitting that is linear in k, or one with a coefficient under 0.05 eV Å. The fit gives about 0.005, which is too small to be resolved here.", "Spins at the conduction edge: the band's two branches lie within 1 meV of each other. Near Γ they part by 2αk, with a linear coefficient α of 0.16 eV Å across [0 0 1] and next to nothing along it. The spins circle round the point at right angles to k, in Rashba's pattern. Their component along any one axis makes up at most 50% of their squared length, with each direction of k weighted by its splitting squared. Rashba's pattern makes up 100% of the spins' squared length, with the same weights."]}, "run_times": {"this_property": ["r²SCAN single point, 2 runs (6 atoms): 8 s (36 k-points) and 14 s (245 k-points) on 4 vCPUs (Intel Xeon).", "r²SCAN single point with band energies, 4 runs (6 atoms, 36 k-points): from 5 s (bands at 4 k-points) to 18 s (bands at 40 k-points) on 4 vCPUs, summing to 45 s.", "r²SCAN+SOC single point with band energies (6 atoms, 36 k-points, with a search for the band edges over many further k-points): 18 s on 16 vCPUs (Intel Xeon).", "Together these used 9.3 vCPU-minutes."]}}